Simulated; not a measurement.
{"material": "amorphous Hf₀.₆Si₀.₄O₂ on GaAs", "family": "amorphous insulators on silicon, germanium and other cubic channels", "design": {"channel": "GaAs", "host": "Hf", "guest": "Si", "share": 0.4, "nitrogen": 0}, "what": "one periodic stack of amorphous Hf₀.₆Si₀.₄O₂ and GaAs(001), with two interfaces", "formula": "Ga48Hf27As40O102Si18", "method": "A stack is periodic, with two abrupt interfaces on GaAs(001), and has no native oxide, interlayer, hydrogen or fixed charge. Both of the channel's faces end in Ga. The insulator has just enough extra anions to take the electrons of the faces' cut bonds. The insulator was melted and quenched between the faces by the learned potential PET-MAD, with every mass set to 25 u, under restraints that keep the channel whole, its back bonds free of anions, the anions apart and the film unpolarised. Then r²SCAN relaxed it for up to about eight steps at one k-point, with the channel's inner planes held, and lined up the two sides by the potentials at their atoms. The insulator's edges are medians over 6 cells of the glass alone, which PET-MAD quenched and r²SCAN relaxed. They are from PBE0 with 1/ε∞ of exact exchange, in one snapshot of PET-MAD's zero-point and 300 K vibrations. The channel's edges are HSE06's at r²SCAN's lattice, with the valence edge raised as spin–orbit coupling raises r²SCAN's. The code is our DFT code, but for the channel's lattice and spin–orbit shift and the glass's ε∞, which are VASP's.", "check_against_measurements": {"summary": "This method failed its check, against internal photoemission from one group on 12 channels and photoemission from seven groups on silicon. Between channels, a change in the insulator's conduction edge over the channel's valence edge was 0.68 eV off (root mean square), where 0.5 was allowed and predicting no change gives 0.70. A change of insulator was 0.69 eV off for electrons, against 0.64, and 0.87 for holes, against 0.92. Without silica, both were about twice as far off as predicting no change. Against internal photoemission, the conduction edges of insulators other than silica lay 0.5 eV too low on silicon, on average, and 0.5 eV too high on germanium. Barriers for holes were 0.7 eV too high on average, and Al₂O₃'s and HfO₂'s on silicon 0.9 to 2.3 eV too high. Nine of the alloy channels weren't compared, SiGe among them. The channel's gap, which the barrier for electrons subtracts, is unchecked, as are the density, the permittivity and the bonds.", "properties": {}}, "caveats": ["The potential feels no long-range field, and it sets where the ions near the interface end up, and so the interface's dipole. Melting eight pairs again in r²SCAN moved their mean barriers by up to 0.7 eV, and the standard errors leave that out.", "A stack has a gap if r²SCAN gives it over 0.3 eV at its one k-point. The others are averaged in, and the mean is unsound if they are the majority.", "By our own rule, a cell is partly crystallised if its cations' strongest Bragg peak is over half a perfect crystal's. Glassy ones have 0.15 to 0.4 of it, and some lie between.", "The hybrid's gaps of these glasses can miss those of real films by about 2 eV either way. Silica's is 9.9 eV against a measured 8.9 (Afanas'ev and Stesmans, 2000)."], "this_stack": {"electron_barrier_ev": 2.533, "hole_barrier_ev": 3.611, "r2scan_gap_at_one_k_point_ev": 1.778}, "mean_of_all_stacks": {"electron_barrier_ev": 2.735, "hole_barrier_ev": 3.408, "percent_with_a_gap": 100.0}, "partly_crystallised": false, "strongest_bragg_peak_of_the_cations": 0.214, "mean_atom_of_the_channel_faces": {"bonds_to_insulator_anions": 2.0, "bonds_to_insulator_cations": 0.062, "bonds_along_the_face": 0.0, "share_with_under_four_bonds": 0.0}, "largest_force_left_ev_angstrom": 0.099, "quench_ps": 13.8, "structure_from_learned_potential": {"lattice_angstrom": [[11.336, 0.0, 0.0], [0.0, 11.336, 0.0], [0.0, 0.0, 32.23]], "sites_fractional": [["Ga", 0.9721, 0.989, 0.4438], ["Ga", 0.2756, 0.2826, 0.4398], ["Ga", 0.9895, 0.5122, 0.4366], ["Ga", 0.2281, 0.7237, 0.4351], ["Ga", 0.5191, 0.0216, 0.4424], ["Ga", 0.7017, 0.2467, 0.444], ["Ga", 0.4847, 0.4792, 0.4437], ["Ga", 0.7705, 0.7689, 0.4383], ["As", 0.1219, 0.3797, 0.3974], ["As", 0.3782, 0.1308, 0.3978], ["As", 0.1214, 0.8822, 0.3991], ["As", 0.378, 0.6203, 0.3971], ["As", 0.6151, 0.3778, 0.3933], ["As", 0.8651, 0.1348, 0.4023], ["As", 0.6282, 0.8819, 0.3979], ["As", 0.8743, 0.6353, 0.3911], ["Ga", 0.9984, 0.25, 0.3544], ["Ga", 0.2532, 0.003, 0.3538], ["Ga", 0.0046, 0.7563, 0.3506], ["Ga", 0.248, 0.5006, 0.3522], ["Ga", 0.4984, 0.2483, 0.3506], ["Ga", 0.7529, 0.0046, 0.3534], ["Ga", 0.5016, 0.7526, 0.3537], ["Ga", 0.7492, 0.5001, 0.3516], ["As", 0.125, 0.125, 0.3078], ["As", 0.375, 0.375, 0.3078], ["As", 0.125, 0.625, 0.3078], ["As", 0.375, 0.875, 0.3078], ["As", 0.625, 0.125, 0.3078], ["As", 0.875, 0.375, 0.3078], ["As", 0.625, 0.625, 0.3078], ["As", 0.875, 0.875, 0.3078], ["Ga", 0.0, 0.0, 0.2638], ["Ga", 0.25, 0.25, 0.2638], ["Ga", 0.0, 0.5, 0.2638], ["Ga", 0.25, 0.75, 0.2638], ["Ga", 0.5, 0.0, 0.2638], ["Ga", 0.75, 0.25, 0.2638], ["Ga", 0.5, 0.5, 0.2638], ["Ga", 0.75, 0.75, 0.2638], ["As", 0.125, 0.375, 0.2198], ["As", 0.375, 0.125, 0.2198], ["As", 0.125, 0.875, 0.2198], ["As", 0.375, 0.625, 0.2198], ["As", 0.625, 0.375, 0.2198], ["As", 0.875, 0.125, 0.2198], ["As", 0.625, 0.875, 0.2198], ["As", 0.875, 0.625, 0.2198], ["Ga", 0.0, 0.25, 0.1759], ["Ga", 0.25, 0.0, 0.1759], ["Ga", 0.0, 0.75, 0.1759], ["Ga", 0.25, 0.5, 0.1759], ["Ga", 0.5, 0.25, 0.1759], ["Ga", 0.75, 0.0, 0.1759], ["Ga", 0.5, 0.75, 0.1759], ["Ga", 0.75, 0.5, 0.1759], ["As", 0.125, 0.125, 0.1319], ["As", 0.375, 0.375, 0.1319], ["As", 0.125, 0.625, 0.1319], ["As", 0.375, 0.875, 0.1319], ["As", 0.625, 0.125, 0.1319], ["As", 0.875, 0.375, 0.1319], ["As", 0.625, 0.625, 0.1319], ["As", 0.875, 0.875, 0.1319], ["Ga", 0.0024, 0.9956, 0.089], ["Ga", 0.2511, 0.2513, 0.0909], ["Ga", 0.0004, 0.5039, 0.0884], ["Ga", 0.2578, 0.7414, 0.0865], ["Ga", 0.5087, 0.9929, 0.0885], ["Ga", 0.7496, 0.2447, 0.0867], ["Ga", 0.5062, 0.4956, 0.0877], ["Ga", 0.7531, 0.7465, 0.0869], ["As", 0.1372, 0.3859, 0.0486], ["As", 0.3774, 0.1234, 0.0508], ["As", 0.1265, 0.8691, 0.0438], ["As", 0.3857, 0.6132, 0.0423], ["As", 0.6271, 0.3697, 0.04], ["As", 0.8745, 0.112, 0.0448], ["As", 0.6367, 0.8747, 0.0425], ["As", 0.875, 0.6168, 0.0409], ["Ga", 0.0078, 0.2505, 0.0152], ["Ga", 0.231, 0.0256, 0.0091], ["Ga", 0.9854, 0.7619, 0.0006], ["Ga", 0.2758, 0.4736, 0.997], ["Ga", 0.4765, 0.255, 0.0027], ["Ga", 0.7781, 0.9745, 0.9945], ["Ga", 0.5279, 0.7291, 0.0026], ["Ga", 0.7773, 0.4645, 0.9957], ["O", 0.3242, 0.0664, 0.7957], ["Si", 0.0283, 0.1144, 0.8876], ["O", 0.0768, 0.4162, 0.6117], ["Si", 0.5709, 0.3392, 0.7869], ["O", 0.3591, 0.9303, 0.6799], ["O", 0.6503, 0.876, 0.6312], ["O", 0.3982, 0.8969, 0.8575], ["O", 0.8926, 0.4183, 0.785], ["O", 0.3112, 0.1194, 0.6345], ["O", 0.759, 0.6941, 0.6196], ["O", 0.3441, 0.329, 0.9771], ["Hf", 0.6738, 0.3756, 0.8687], ["Si", 0.9497, 0.3938, 0.6338], ["O", 0.0091, 0.128, 0.6774], ["O", 0.5225, 0.4117, 0.8275], ["O", 0.2982, 0.6401, 0.8606], ["O", 0.8045, 0.0915, 0.7877], ["O", 0.9717, 0.3763, 0.6837], ["O", 0.7192, 0.0472, 0.9493], ["O", 0.4353, 0.9168, 0.4733], ["Hf", 0.447, 0.6621, 0.6861], ["Hf", 0.575, 0.729, 0.5955], ["Si", 0.2902, 0.9708, 0.6382], ["Hf", 0.1528, 0.1349, 0.7979], ["O", 0.9925, 0.9793, 0.8942], ["O", 0.1716, 0.5248, 0.5339], ["O", 0.694, 0.2954, 0.8096], ["O", 0.2942, 0.5298, 0.7841], ["Si", 0.8052, 0.9734, 0.7603], ["Hf", 0.9475, 0.8195, 0.9084], ["O", 0.8608, 0.6178, 0.5517], ["O", 0.2503, 0.0148, 0.5195], ["Hf", 0.139, 0.3654, 0.5587], ["O", 0.4646, 0.1294, 0.538], ["O", 0.8633, 0.5064, 0.6285], ["O", 0.7572, 0.7015, 0.4904], ["Si", 0.6133, 0.1162, 0.9274], ["Si", 0.5315, 0.9561, 0.8529], ["Si", 0.3179, 0.2672, 0.6416], ["Si", 0.1843, 0.4301, 0.7881], ["O", 0.448, 0.3033, 0.6546], ["O", 0.8707, 0.4772, 0.4715], ["O", 0.1195, 0.3502, 0.9393], ["O", 0.4653, 0.0125, 0.742], ["O", 0.1714, 0.1387, 0.8908], ["O", 0.8935, 0.6621, 0.8054], ["O", 0.4431, 0.8169, 0.9663], ["Si", 0.2644, 0.6632, 0.7653], ["Si", 0.1469, 0.6462, 0.5099], ["Hf", 0.7331, 0.5179, 0.5054], ["O", 0.2269, 0.2962, 0.7982], ["O", 0.5978, 0.2546, 0.5941], ["Si", 0.4582, 0.0987, 0.7822], ["O", 0.1454, 0.9433, 0.8064], ["O", 0.5158, 0.166, 0.9587], ["O", 0.6425, 0.8779, 0.8436], ["O", 0.1317, 0.8634, 0.7236], ["Hf", 0.569, 0.9559, 0.6899], ["O", 0.7967, 0.7439, 0.8912], ["O", 0.1286, 0.1524, 0.9903], ["Hf", 0.3639, 0.8669, 0.5224], ["Si", 0.1425, 0.1109, 0.5088], ["O", 0.7911, 0.1819, 0.5462], ["O", 0.5049, 0.8019, 0.5479], ["O", 0.6192, 0.1234, 0.4718], ["O", 0.8105, 0.8492, 0.7871], ["O", 0.5386, 0.0662, 0.8216], ["O", 0.5323, 0.0126, 0.9013], ["O", 0.892, 0.279, 0.6121], ["O", 0.2358, 0.8153, 0.9058], ["O", 0.2251, 0.3035, 0.6755], ["Hf", 0.2256, 0.8129, 0.839], ["O", 0.6423, 0.6394, 0.9767], ["Hf", 0.6227, 0.212, 0.534], ["O", 0.3408, 0.9475, 0.5908], ["O", 0.7799, 0.4182, 0.5614], ["O", 0.7063, 0.9763, 0.725], ["O", 0.3765, 0.3808, 0.4657], ["O", 0.887, 0.883, 0.652], ["Hf", 0.9468, 0.3705, 0.9246], ["O", 0.7743, 0.5004, 0.7113], ["O", 0.0996, 0.4743, 0.8252], ["O", 0.5574, 0.5325, 0.6803], ["Hf", 0.9902, 0.7855, 0.7664], ["O", 0.2949, 0.3002, 0.5923], ["O", 0.2931, 0.6549, 0.7168], ["O", 0.9819, 0.3267, 0.5379], ["O", 0.9358, 0.9496, 0.7392], ["O", 0.6736, 0.3366, 0.4933], ["O", 0.7479, 0.5483, 0.8562], ["O", 0.1465, 0.1712, 0.5558], ["O", 0.5829, 0.553, 0.478], ["Hf", 0.2794, 0.9432, 0.743], ["O", 0.0621, 0.7503, 0.8651], ["O", 0.1098, 0.428, 0.7442], ["O", 0.2948, 0.0364, 0.9556], ["Hf", 0.0908, 0.2478, 0.7091], ["Si", 0.7893, 0.8372, 0.6205], ["Hf", 0.9329, 0.5185, 0.8382], ["Hf", 0.7214, 0.7283, 0.8274], ["O", 0.7779, 0.4642, 0.9365], ["O", 0.005, 0.1531, 0.8392], ["O", 0.029, 0.0441, 0.4932], ["O", 0.0074, 0.5269, 0.8977], ["O", 0.8849, 0.8667, 0.9712], ["O", 0.5731, 0.1098, 0.6595], ["O", 0.4348, 0.6985, 0.6275], ["O", 0.5479, 0.7013, 0.8885], ["Si", 0.7853, 0.5629, 0.5905], ["Hf", 0.0213, 0.9577, 0.6812], ["O", 0.5588, 0.4835, 0.8988], ["O", 0.0444, 0.7196, 0.9484], ["O", 0.6452, 0.5773, 0.5729], ["O", 0.245, 0.5616, 0.9521], ["O", 0.5727, 0.6547, 0.808], ["Si", 0.6488, 0.4423, 0.7012], ["Hf", 0.1614, 0.6329, 0.9072], ["O", 0.9678, 0.6685, 0.7243], ["O", 0.0121, 0.2144, 0.7657], ["O", 0.109, 0.6187, 0.461], ["O", 0.909, 0.3556, 0.9865], ["O", 0.1876, 0.0991, 0.7352], ["O", 0.5401, 0.7874, 0.7067], ["Hf", 0.4712, 0.5848, 0.8511], ["Hf", 0.6764, 0.6171, 0.9175], ["Si", 0.8615, 0.2962, 0.5627], ["O", 0.6558, 0.2203, 0.8966], ["O", 0.9533, 0.195, 0.9186], ["Hf", 0.3209, 0.1208, 0.568], ["O", 0.1541, 0.9407, 0.6407], ["Hf", 0.8869, 0.7786, 0.5248], ["O", 0.8658, 0.3509, 0.863], ["Hf", 0.3738, 0.907, 0.924], ["Si", 0.5777, 0.2449, 0.6436], ["O", 0.1896, 0.2231, 0.4833], ["O", 0.6656, 0.3252, 0.6725], ["Hf", 0.2247, 0.2186, 0.944], ["O", 0.0574, 0.7396, 0.53], ["Hf", 0.8754, 0.2428, 0.8055], ["O", 0.139, 0.699, 0.7883], ["O", 0.8838, 0.8676, 0.4669], ["O", 0.8218, 0.8666, 0.5722], ["Hf", 0.9358, 0.4994, 0.7305], ["O", 0.4857, 0.2337, 0.7721], ["O", 0.5926, 0.4157, 0.7468], ["O", 0.266, 0.7297, 0.4978], ["O", 0.3298, 0.788, 0.7818]]}, "structure_after_r2scan": {"lattice_angstrom": [[11.336, 0.0, 0.0], [0.0, 11.336, 0.0], [0.0, 0.0, 32.23]], "sites_fractional": [["Ga", 0.967, 0.9895, 0.4449], ["Ga", 0.2725, 0.2717, 0.4337], ["Ga", 0.9839, 0.5117, 0.4356], ["Ga", 0.2235, 0.7251, 0.4333], ["Ga", 0.5157, 0.0192, 0.4412], ["Ga", 0.6992, 0.2428, 0.4431], ["Ga", 0.4732, 0.4706, 0.4447], ["Ga", 0.7663, 0.7672, 0.4363], ["As", 0.1184, 0.3806, 0.3967], ["As", 0.3852, 0.1291, 0.3939], ["As", 0.1178, 0.8845, 0.3992], ["As", 0.3746, 0.6184, 0.3976], ["As", 0.6125, 0.3781, 0.3939], ["As", 0.8626, 0.1341, 0.4022], ["As", 0.6241, 0.8796, 0.3971], ["As", 0.872, 0.6352, 0.39], ["Ga", 0.9971, 0.2488, 0.3542], ["Ga", 0.2528, 0.0023, 0.3535], ["Ga", 0.0052, 0.7566, 0.3505], ["Ga", 0.2465, 0.5001, 0.352], ["Ga", 0.5021, 0.25, 0.3492], ["Ga", 0.7513, 0.0034, 0.3534], ["Ga", 0.4987, 0.7499, 0.3534], ["Ga", 0.7474, 0.4985, 0.3514], ["As", 0.125, 0.125, 0.3078], ["As", 0.375, 0.375, 0.3078], ["As", 0.125, 0.625, 0.3078], ["As", 0.375, 0.875, 0.3078], ["As", 0.625, 0.125, 0.3078], ["As", 0.875, 0.375, 0.3078], ["As", 0.625, 0.625, 0.3078], ["As", 0.875, 0.875, 0.3078], ["Ga", 0.0, 0.0, 0.2638], ["Ga", 0.25, 0.25, 0.2638], ["Ga", 0.0, 0.5, 0.2638], ["Ga", 0.25, 0.75, 0.2638], ["Ga", 0.5, 0.0, 0.2638], ["Ga", 0.75, 0.25, 0.2638], ["Ga", 0.5, 0.5, 0.2638], ["Ga", 0.75, 0.75, 0.2638], ["As", 0.125, 0.375, 0.2198], ["As", 0.375, 0.125, 0.2198], ["As", 0.125, 0.875, 0.2198], ["As", 0.375, 0.625, 0.2198], ["As", 0.625, 0.375, 0.2198], ["As", 0.875, 0.125, 0.2198], ["As", 0.625, 0.875, 0.2198], ["As", 0.875, 0.625, 0.2198], ["Ga", 0.0, 0.25, 0.1759], ["Ga", 0.25, 0.0, 0.1759], ["Ga", 0.0, 0.75, 0.1759], ["Ga", 0.25, 0.5, 0.1759], ["Ga", 0.5, 0.25, 0.1759], ["Ga", 0.75, 0.0, 0.1759], ["Ga", 0.5, 0.75, 0.1759], ["Ga", 0.75, 0.5, 0.1759], ["As", 0.125, 0.125, 0.1319], ["As", 0.375, 0.375, 0.1319], ["As", 0.125, 0.625, 0.1319], ["As", 0.375, 0.875, 0.1319], ["As", 0.625, 0.125, 0.1319], ["As", 0.875, 0.375, 0.1319], ["As", 0.625, 0.625, 0.1319], ["As", 0.875, 0.875, 0.1319], ["Ga", 0.0008, 0.9965, 0.0885], ["Ga", 0.2494, 0.2527, 0.0907], ["Ga", 0.9996, 0.5045, 0.0879], ["Ga", 0.2564, 0.7425, 0.0863], ["Ga", 0.5067, 0.9947, 0.0882], ["Ga", 0.7477, 0.2459, 0.0865], ["Ga", 0.5041, 0.4975, 0.0873], ["Ga", 0.7513, 0.7479, 0.0865], ["As", 0.1355, 0.3856, 0.0472], ["As", 0.373, 0.1234, 0.05], ["As", 0.1251, 0.8705, 0.0427], ["As", 0.3811, 0.6132, 0.0413], ["As", 0.6225, 0.3693, 0.0395], ["As", 0.8704, 0.1119, 0.0438], ["As", 0.6341, 0.8771, 0.0417], ["As", 0.8718, 0.6165, 0.0402], ["Ga", 0.0039, 0.2509, 0.0144], ["Ga", 0.2255, 0.0298, 0.0075], ["Ga", 0.9832, 0.7619, 0.0005], ["Ga", 0.2736, 0.4709, 0.995], ["Ga", 0.4717, 0.2534, 0.0021], ["Ga", 0.7749, 0.9755, 0.9925], ["Ga", 0.522, 0.7326, 0.0025], ["Ga", 0.7726, 0.4635, 0.9953], ["O", 0.3131, 0.07, 0.7962], ["Si", 0.0178, 0.1131, 0.8867], ["O", 0.0665, 0.4211, 0.6125], ["Si", 0.5593, 0.3407, 0.7861], ["O", 0.3483, 0.9314, 0.678], ["O", 0.6378, 0.8745, 0.6303], ["O", 0.3913, 0.8976, 0.8564], ["O", 0.8824, 0.4188, 0.7844], ["O", 0.2983, 0.1182, 0.6317], ["O", 0.7499, 0.6947, 0.6184], ["O", 0.3417, 0.3262, 0.9738], ["Hf", 0.6638, 0.3761, 0.8683], ["Si", 0.9396, 0.3948, 0.6339], ["O", 0.0029, 0.1274, 0.6757], ["O", 0.5107, 0.4127, 0.8267], ["O", 0.2899, 0.6414, 0.8587], ["O", 0.7929, 0.0933, 0.7846], ["O", 0.9608, 0.3751, 0.6836], ["O", 0.7208, 0.0396, 0.9447], ["O", 0.4274, 0.9209, 0.4734], ["Hf", 0.4334, 0.6587, 0.6846], ["Hf", 0.5655, 0.7256, 0.5952], ["Si", 0.2806, 0.9697, 0.6359], ["Hf", 0.1415, 0.136, 0.7989], ["O", 0.9846, 0.9773, 0.8928], ["O", 0.1651, 0.5323, 0.5332], ["O", 0.6829, 0.2974, 0.8085], ["O", 0.2824, 0.5291, 0.7824], ["Si", 0.7924, 0.9725, 0.7587], ["Hf", 0.9401, 0.819, 0.9088], ["O", 0.8511, 0.6185, 0.5507], ["O", 0.2374, 0.0083, 0.521], ["Hf", 0.1327, 0.3772, 0.5591], ["O", 0.4577, 0.1269, 0.5376], ["O", 0.852, 0.506, 0.628], ["O", 0.7511, 0.6964, 0.4878], ["Si", 0.6113, 0.113, 0.9268], ["Si", 0.5237, 0.9577, 0.8522], ["Si", 0.3066, 0.2641, 0.641], ["Si", 0.1727, 0.4307, 0.7874], ["O", 0.4381, 0.2993, 0.6522], ["O", 0.8646, 0.4718, 0.4701], ["O", 0.1124, 0.3497, 0.9367], ["O", 0.4503, 0.0139, 0.741], ["O", 0.1608, 0.1397, 0.8875], ["O", 0.8837, 0.663, 0.805], ["O", 0.4369, 0.8192, 0.9654], ["Si", 0.2523, 0.6628, 0.7641], ["Si", 0.1393, 0.6514, 0.5079], ["Hf", 0.7265, 0.5151, 0.5041], ["O", 0.2154, 0.2971, 0.7979], ["O", 0.5933, 0.2536, 0.5929], ["Si", 0.4461, 0.0998, 0.7816], ["O", 0.1388, 0.9415, 0.8033], ["O", 0.5224, 0.1571, 0.9617], ["O", 0.6354, 0.8802, 0.843], ["O", 0.1209, 0.8652, 0.7215], ["Hf", 0.5532, 0.9549, 0.689], ["O", 0.7911, 0.7422, 0.8907], ["O", 0.1221, 0.154, 0.988], ["Hf", 0.3591, 0.8664, 0.5225], ["Si", 0.1431, 0.1021, 0.499], ["O", 0.788, 0.1808, 0.5452], ["O", 0.5009, 0.7986, 0.547], ["O", 0.6168, 0.1192, 0.4709], ["O", 0.7996, 0.8502, 0.7863], ["O", 0.5296, 0.0656, 0.8198], ["O", 0.5252, 0.0147, 0.9002], ["O", 0.8843, 0.2794, 0.6118], ["O", 0.2302, 0.8153, 0.9051], ["O", 0.216, 0.3003, 0.6756], ["Hf", 0.217, 0.8112, 0.8391], ["O", 0.6354, 0.6436, 0.9757], ["Hf", 0.6194, 0.2073, 0.5328], ["O", 0.3334, 0.9466, 0.5889], ["O", 0.7747, 0.4173, 0.5599], ["O", 0.6913, 0.9726, 0.724], ["O", 0.3653, 0.3665, 0.465], ["O", 0.8769, 0.8847, 0.6494], ["Hf", 0.9391, 0.3698, 0.9238], ["O", 0.7644, 0.4972, 0.7105], ["O", 0.0889, 0.4761, 0.8244], ["O", 0.5488, 0.5328, 0.6785], ["Hf", 0.9777, 0.7858, 0.7657], ["O", 0.2787, 0.3003, 0.5925], ["O", 0.2802, 0.6553, 0.7155], ["O", 0.9788, 0.3263, 0.5391], ["O", 0.9215, 0.9475, 0.7365], ["O", 0.668, 0.3324, 0.4926], ["O", 0.7382, 0.5475, 0.8552], ["O", 0.1724, 0.2061, 0.5341], ["O", 0.572, 0.5454, 0.4789], ["Hf", 0.2649, 0.9432, 0.7441], ["O", 0.055, 0.7503, 0.8646], ["O", 0.0989, 0.4278, 0.7434], ["O", 0.289, 0.0401, 0.9533], ["Hf", 0.0808, 0.2456, 0.7093], ["Si", 0.7768, 0.8384, 0.6189], ["Hf", 0.9219, 0.5191, 0.838], ["Hf", 0.7108, 0.7288, 0.8276], ["O", 0.769, 0.4636, 0.9357], ["O", 0.9894, 0.1495, 0.8383], ["O", 0.0172, 0.0398, 0.4963], ["O", 0.9975, 0.5273, 0.8971], ["O", 0.8824, 0.8655, 0.9708], ["O", 0.5639, 0.1075, 0.6578], ["O", 0.4224, 0.6944, 0.6259], ["O", 0.5458, 0.7029, 0.8862], ["Si", 0.7764, 0.5632, 0.5897], ["Hf", 0.0114, 0.9567, 0.6792], ["O", 0.5499, 0.4853, 0.898], ["O", 0.0407, 0.7185, 0.9479], ["O", 0.6362, 0.5738, 0.5727], ["O", 0.2433, 0.5577, 0.9495], ["O", 0.5643, 0.6544, 0.8067], ["Si", 0.6379, 0.4416, 0.7002], ["Hf", 0.1533, 0.6314, 0.9069], ["O", 0.9552, 0.6695, 0.7234], ["O", 0.0013, 0.2148, 0.7656], ["O", 0.1047, 0.6197, 0.4591], ["O", 0.9047, 0.357, 0.9855], ["O", 0.1769, 0.101, 0.7357], ["O", 0.5258, 0.7853, 0.7041], ["Hf", 0.4637, 0.5865, 0.8505], ["Hf", 0.6698, 0.6174, 0.9174], ["Si", 0.8558, 0.2958, 0.5623], ["O", 0.6466, 0.2205, 0.8961], ["O", 0.9442, 0.1942, 0.9178], ["Hf", 0.3118, 0.1242, 0.5648], ["O", 0.1436, 0.9412, 0.6381], ["Hf", 0.8751, 0.7793, 0.5234], ["O", 0.8556, 0.3503, 0.8622], ["Hf", 0.3677, 0.9086, 0.9232], ["Si", 0.5689, 0.2428, 0.6421], ["O", 0.1786, 0.1542, 0.4553], ["O", 0.6543, 0.3238, 0.6717], ["Hf", 0.2187, 0.2195, 0.9416], ["O", 0.0458, 0.742, 0.527], ["Hf", 0.8635, 0.2426, 0.8047], ["O", 0.127, 0.6989, 0.7865], ["O", 0.8747, 0.8668, 0.4652], ["O", 0.8059, 0.8672, 0.5703], ["Hf", 0.9254, 0.4997, 0.7303], ["O", 0.4743, 0.2348, 0.7713], ["O", 0.5793, 0.4163, 0.7455], ["O", 0.2592, 0.7329, 0.4967], ["O", 0.3194, 0.7862, 0.7809]]}, "definitions": "The barrier for holes is the channel's valence edge less the insulator's, and that for electrons is the insulator's conduction edge less the channel's. By our own rule, the glass's valence edge passes over one filled level for every 20 anions, which in oxides usually puts it 0.2 to 0.7 eV under the highest, and with nitrogen can put it further. Its conduction edge passes over up to as many empty levels that are spread over fewer than ten atoms.", "run_times": ["r²SCAN and HSE06 on the channel's crystal in our DFT code (8 atoms): 46 s on 16 vCPUs (Intel Xeon).", "melt, quench and vibrations of the glass with PET-MAD, 6 runs (105 atoms): 1,187 to 1,259 s each on 4 vCPUs (Intel Xeon).", "r²SCAN relaxation of the glass in our DFT code, 6 runs (105 atoms): 178 to 429 s each on 16 vCPUs (AMD EPYC, Intel Xeon).", "levels of the glass in our DFT code, once with HSE06 and twice with dielectric-dependent PBE0, 6 runs (105 atoms): 356 to 573 s each on 16 vCPUs (AMD EPYC, Intel Xeon).", "melt and quench of the insulator on the channel with PET-MAD, 10 runs (235 atoms): 519 to 1,441 s each on 16 vCPUs (AMD EPYC, Intel Xeon).", "r²SCAN relaxation of the stack in our DFT code, 10 runs (235 atoms): 245 to 468 s each on 16 vCPUs (AMD EPYC, Intel Xeon)."]}